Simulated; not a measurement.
{"material": "amorphous Ga₂₈Si₂₀Ge₈Se₄₄", "nominal_atomic_percent": {"Ga": 28.0, "Ge": 8.0, "Se": 44.0, "Si": 20.0}, "how_its_cells_were_made": "A learned potential (a NEP) cooled 6 melts of about 100 atoms (starting temperature 1200 K) at 0.7 K/ps, under 0.3 GPa, and another, PET-MAD, annealed them. VASP, in r²SCAN+rVV10 without spin, then relaxed each glass's atoms and volume at 0 K. The melts were cooled under a load, which was chosen to bring six trial glasses near their measured densities. So fast a quench leaves more disorder than a real glass has, and the composition may really crystallise or unmix.", "cell": "Number 1 of 6. One cell's values scatter about the glass's.", "atoms_in_the_cell": {"Ga": 28, "Ge": 8, "Se": 44, "Si": 20}, "structure": {"method": "A learned potential's quench, last relaxed in r²SCAN+rVV10 by our DFT code.", "cubic_cell_side_angstrom": 13.526, "positions_angstrom": {"Ga": [[5.49, 1.0, 11.34], [11.32, 2.13, 1.01], [5.17, 3.48, 0.65], [5.65, 11.1, 6.4], [10.26, 1.49, 4.6], [4.36, 13.23, 4.24], [9.58, 7.82, 9.26], [11.09, 11.3, 4.91], [12.37, 2.37, 10.46], [10.91, 4.25, 9.93], [0.07, 1.19, 6.23], [4.98, 5.79, 11.38], [1.0, 3.21, 7.21], [13.17, 9.33, 7.61], [2.45, 7.62, 9.54], [10.91, 6.92, 13.06], [8.03, 11.17, 9.29], [4.5, 4.56, 7.64], [3.88, 7.16, 1.22], [10.61, 13.26, 8.13], [9.72, 4.02, 0.79], [7.48, 12.67, 5.97], [2.79, 3.04, 4.08], [2.86, 8.56, 4.8], [7.7, 7.57, 0.44], [4.63, 11.94, 0.44], [1.8, 0.58, 9.28], [12.93, 9.4, 3.76]], "Ge": [[11.41, 11.11, 7.35], [3.94, 9.48, 0.3], [1.36, 5.08, 4.3], [2.36, 6.93, 3.1], [7.49, 3.75, 13.31], [7.64, 2.26, 11.33], [9.3, 0.22, 11.87], [2.51, 0.83, 3.07]], "Se": [[1.8, 9.87, 12.75], [11.17, 1.73, 6.83], [5.74, 10.3, 8.77], [7.31, 7.04, 8.89], [5.17, 3.75, 3.09], [12.31, 1.99, 3.26], [10.42, 13.38, 0.63], [3.51, 10.22, 2.82], [5.31, 8.74, 5.51], [4.37, 8.0, 10.87], [9.3, 9.79, 7.74], [12.73, 5.42, 3.22], [3.58, 12.12, 6.15], [10.72, 8.95, 4.58], [0.44, 6.53, 10.11], [13.34, 2.13, 13.01], [11.27, 4.72, 12.31], [3.62, 5.23, 13.35], [7.01, 0.77, 1.72], [9.86, 5.34, 6.57], [1.88, 9.92, 8.85], [8.15, 13.39, 8.26], [10.06, 9.94, 1.18], [4.26, 0.31, 9.22], [0.89, 12.69, 11.11], [1.19, 2.82, 9.7], [3.34, 2.72, 6.55], [8.66, 3.31, 9.29], [9.65, 6.42, 1.57], [1.01, 9.9, 5.6], [0.54, 12.91, 7.72], [13.1, 7.91, 0.3], [6.13, 7.24, 2.34], [11.78, 10.09, 11.28], [3.71, 1.91, 12.91], [11.3, 0.09, 10.48], [3.07, 6.58, 7.29], [8.81, 3.28, 3.8], [7.32, 5.89, 12.16], [6.09, 1.18, 5.43], [9.23, 12.85, 4.31], [4.73, 3.94, 9.93], [6.43, 4.67, 6.28], [7.29, 10.68, 2.87]], "Si": [[2.43, 10.94, 10.87], [5.9, 12.28, 12.02], [12.82, 11.83, 3.22], [0.34, 0.28, 3.96], [2.89, 0.15, 0.76], [13.12, 6.93, 7.99], [8.64, 9.61, 12.92], [12.56, 12.18, 0.91], [10.08, 8.51, 11.49], [7.96, 5.2, 7.82], [5.77, 12.45, 2.45], [8.08, 11.58, 11.68], [12.04, 10.06, 0.02], [0.09, 7.47, 2.58], [0.71, 13.52, 13.35], [11.0, 6.11, 8.42], [5.58, 9.31, 3.31], [6.86, 2.15, 3.54], [1.02, 5.55, 6.68], [4.6, 11.72, 10.21]]}}, "density": {"method": "The volume that VASP's r²SCAN+rVV10 gave after the learned potential's quench.", "known_error": "It was about 4% under the measured density in 32 chalcogenide glasses and films.", "g_per_cm3": 4.41}, "thermal_conductivity": {"method": "Calculated by the harmonic theory of Allen and Feldman, in r²SCAN+rVV10 without spin, by our plane-wave PAW DFT code. That relaxed the cell's atoms again at its volume, to 0.003 eV/Å, and found its force constants by perturbation theory, at 420 eV and Γ. They were interpolated to 4×4×4 wavevectors, with the long-ranged forces of the Born charges. A mode's diffusivity sums its couplings to the others by the heat flux, and we gave that sum's delta function a Gaussian's standard deviation of 0.55 meV, which is four spacings of the lower half of the modes. The modes have Bose–Einstein statistics, and the structure is frozen at every temperature. Anharmonicity, the long free paths of sound waves, any electrons' heat and a film's interfaces are left out.", "known_error": "It usually reads low, and it failed its check on changes. For about 35 chalcogenide glasses and films at room temperature, it gave a median of about 0.75 of the measured value, and 0.6 to 1.15 for eight in ten. Most bulk selenides read about 0.7, as did Ge₂Sb₂Te₅, the best-measured film, while one laboratory's films and two Te-rich glasses mostly read high. It followed the changes among bulk Ge–Ga–Se glasses, but among like tellurides it did worse than assuming none. Other temperatures are unchecked, and many such glasses soften or crystallise below 600 K.", "at_300_k_w_per_m_k": 0.24, "along_x_y_and_z_at_300_k_w_per_m_k": [0.245, 0.249, 0.227], "by_temperature_w_per_m_k": {"100 K": 0.204, "150 K": 0.224, "200 K": 0.233, "250 K": 0.238, "300 K": 0.24, "400 K": 0.243, "500 K": 0.244, "600 K": 0.245}}, "dielectric_response": {"method": "Perturbation theory in r²SCAN+rVV10 by our DFT code, on one shifted k-point, with the ions' part from the harmonic modes at Γ. One soft mode can dominate that part in a cell.", "known_error": "These weren't checked against measurements, and defect levels in a quenched cell's gap can inflate them. In 99 chalcogenide cells the electronic constant was a median 6% above that of a method in VASP, and the static one 9%. In this cell, the program warned that the k-points may be too few for this response.", "electronic_dielectric_constant": 9.78, "static_dielectric_constant": 13.9, "mean_born_charges_e": {"Ga": 2.15, "Ge": 0.49, "Se": -1.89, "Si": 0.95}}, "run_times": ["r²SCAN+rVV10 relaxation, perturbation theory with a field and Allen–Feldman sums in our DFT code (100 atoms): 2,746 s on 16 vCPUs (AMD EPYC)."]}